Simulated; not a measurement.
{"formula": "Li2PaSe3", "space_group": "Immm", "property": "effective masses", "method": {"name": "r²SCAN without spin–orbit coupling or phonons, as the bare bands' conductivity masses, averaged over each edge's carriers at 300 K", "program": "The DFT code and BoltzTraP2 26.3.1"}, "notes": ["A carrier's mass is the harmonic mean over directions.", "The distance to the next band is the least at one k-point, among the states within 0.1 eV of the edge.", "The masses are averaged over magnetic domains.", "The moments are held in their order, which a real crystal may have lost at 300 K. Another order, even of nearly the same energy, can halve or double a heavy mass.", "Values are capped at 50 mₑ. A heavier mass is only rough, and the interpolation's noise can make it far too light.", "In reality an actinide's 5f bands are much changed by spin–orbit coupling and by correlation, which are left out, so the figures for any edge that is made of them are only a rough guide.", "The remaining notes are on the crystal's structure and ground state.", "Few compounds of Pa have been made, so a missing competing phase is likelier than usual.", "A partly filled 5f shell has several states in r²SCAN, and a calculation can end in one that is up to 0.1 eV per atom above the lowest, with another gap and another ranking of the magnetic orders.", "r²SCAN puts the filled 5f levels of protactinium too high and the empty ones too low, so the real gap may be much wider than r²SCAN's.", "With spin–orbit coupling a gap in r²SCAN is usually too narrow, so it needn't be nearer the real one than the gap without.", "r²SCAN can choose the wrong magnetic order, or give one to a crystal that really has none."], "caution": "Some of these results are doubtful; see the notes after them.", "values": {"electron_mass_mₑ": 3.4, "electron_masses_by_direction_mₑ": {"along a": 2.2, "along c": 3.0, "along b": 11}, "electron_density_of_states_mass_mₑ": 5.1, "effective_density_of_conduction_states_at_300_K_per_cm3": 2.9e+20, "distance_to_the_next_conduction_band_of_its_spin_eV": 0.07, "hole_mass_mₑ": "over 50", "hole_masses_by_direction_mₑ": {"along c": "over 50", "along b": "over 50", "along a": "over 50"}, "hole_density_of_states_mass_mₑ": 29, "effective_density_of_valence_states_at_300_K_per_cm3": 3.8e+21, "distance_to_the_next_valence_band_of_its_spin_eV": 1.49}, "structure": {"cell": {"a": 4.126, "b": 5.694, "c": 11.915}, "sites": [["Li", "4i", 0, 0, 0.3397], ["Pa", "2a", 0, 0, 0], ["Se", "2d", 0.5, 0, 0.5], ["Se", "4j", 0.5, 0, 0.166]], "relaxed_in": "r²SCAN", "starting_structure": "a calculated one from the Alexandria database"}, "ground_state": {"method": "r²SCAN", "program": "dft", "energy_above_hull_meV_per_atom": 0, "magnetic_order": "antiferromagnetic"}, "notes_on_the_results": {"notes": ["Holes: 81 mₑ along c, 180 along b and 250 along a, with a harmonic mean of 140. Their density-of-states mass, with all bands and valleys, is 28.5 mₑ. At the edge's own wavevector, the next band of its spin lies 1.79 eV lower. Among the states within 0.1 eV of the edge, that vertical distance falls to about 1.49 eV.", "The gap of these bands, 0.76 eV, is well under HSE06's, 2.08, so their edges may be other states than the real ones, or have other shapes.", "The magnetic cell is twice as large as the crystal's primitive cell. That folds the bands, so the next band can be the same one, brought from another wavevector.", "The remaining notes are on the crystal's structure and ground state.", "The ground state's moments on protactinium are the spins alone, without the orbital moments that spin–orbit coupling brings. The real moments on protactinium, and their order, may be quite different, or they may vanish."], "on_the_method": {"known_error": "We have no test on magnets or on bands as narrow as its electrons' and holes', whose masses depend strongly on the functional, and whose real carriers often hop as small polarons."}}, "run_times": {"this_property": ["r²SCAN single point with band energies, 6 runs (12 atoms, 160 k-points, spin-polarised): from 6 s (bands at 1 k-point) to 66 s (bands at 320 k-points) on 16 vCPUs, summing to 3.5 min.", "BoltzTraP2, band interpolation and Boltzmann transport (12 atoms, 12 bands, 409 irreducible k-points): 6 s on 4 vCPUs (AMD EPYC).", "Together these used 56 vCPU-minutes."]}}